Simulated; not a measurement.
{"formula": "MgHf2Ir3", "space_group": "P4/mmm", "property": "optical response and colour of a metal", "method": {"name": "r²SCAN", "program": "dft", "known_error": "In our tests on 21 metals, its reflectance near 633 nm missed the measured one by 4 percentage points in the median, but by 19 to 28 in copper, TiN and AuAl₂, and in an earlier test by 38 in VN."}, "notes": ["The spectrum is that of independent particles, without local fields or spin–orbit coupling. The free electrons' damping isn't calculated, but taken as 0.1 eV. The transitions between bands are smeared by 0.1 eV, and their lifetimes, which would smooth peaks and dips, are left out.", "A reflectance is a flat surface's at normal incidence, and the colour is that of its mirror reflection in daylight. They and ε are means over polarisations. The film is free-standing and has that mean ε, and the sunlight is AM1.5G. The sphere is far smaller than the wavelength, and a value for a range is a mean over photon energy.", "The lowest plasmon is taken as the first energy at which ε₁ rises through zero with an ε₂ under 2, or under 5 if that zero is sharp. The strongest peak of energy loss can lie far higher. Over 8 eV ε₁ often grazes zero, so the plasmon can be many eV wide, and another zero could have counted. Its energy hasn't been tested against measurement."], "caution": "The crystal's structure or ground state is in some doubt; see the notes after the results.", "values": {"unscreened_plasma_energy_of_free_electrons_eV": 5.02, "least_unscreened_plasma_energy_over_polarisations_eV": 3.5, "polarisation_of_plasmon_and_onset": "along c", "lowest_plasmon_eV": 16.23, "interband_onset_eV": null, "reflectance_percent": {"450 nm": 44, "550 nm": 51, "633 nm": 58, "650 nm": 58}, "permittivity_at_633_nm": {"ε1": 0.72, "ε2": 22}, "interband_ε2": {"0.5 eV": 40, "0.75 eV": 38, "1 eV": 27, "1.25 eV": 20, "1.5 eV": 18, "2 eV": 21, "3 eV": 15, "5 eV": 13}, "colour_CIELAB": {"L*": 77, "a*": 5, "b*": 8, "C*": 9}, "sunlight_absorbed_by_an_opaque_piece_percent": 42, "daylight_through_a_10_nm_film_percent": 26, "width_of_hyperbolic_range_eV": 0.0, "absorption_of_a_small_sphere_in_water_um2_per_um3": {"400 to 700 nm": 16, "700 to 1350 nm": 4.9}, "mean_interband_ε2_from_800_to_2500_nm": 28}, "structure": {"cell": {"a": 3.133, "c": 10.169}, "sites": [["Mg", "1a", 0, 0, 0], ["Hf", "2g", 0, 0, 0.3225], ["Ir", "1d", 0.5, 0.5, 0.5], ["Ir", "2h", 0.5, 0.5, 0.1651]], "relaxed_in": "r²SCAN", "starting_structure": "a calculated one from the Alexandria database"}, "ground_state": {"method": "r²SCAN", "program": "dft", "energy_above_hull_meV_per_atom": 70, "magnetic_order": "none"}, "notes_on_the_results": {"notes": ["The free electrons' plasma energy is 5.02 eV (3.5 across c and 7.2 along c). The plasmon is given for light polarised along c, where the crystal conducts best. That polarisation's ε₁ first rises through zero at 2.42 eV, but with an ε₂ of 6.7 that is too damped to count as a plasmon. The lowest zero that is sharp, or has little loss, is the plasmon at 16.23 eV.", "For light polarised along c, the ε₂ of the transitions between bands is already over 1 at 0.3 eV, the lowest energy that is looked at, so no onset is given. A clear window, in which it stays under 1 just above the plasmon, is looked for only where the plasmon lies under 5 eV.", "At 633 nm, by axis, ε is 4.5 + 28i across c and −6.8 + 9.6i along c. Depending on the polarisation, it reflects 57% across c and 60% along c, a contrast of 3 points.", "The absorption of a small sphere of it in water has no strong, clear peak between 0.5 and 5 eV, but rises to 36 μm² per μm³ by 5 eV. The sphere's plasmon needs ε₁ near −3.5 and a small ε₂.", "From 1.14 eV to 2.41 eV, ε₁ is negative for one polarisation and positive for another, and that is the widest of several such stretches. But to count as hyperbolic it has to be larger in size than ε₂ in both, and no such range is 0.05 eV wide. Within that stretch it comes nearest at 1.56 eV, where ε is 13 + 22i across c and −15 + 15i along c.", "The remaining notes are on the crystal's structure and ground state.", "Started from a learned potential's guess instead, DFT relaxes the crystal into another form, with space group P4/mmm and 16.67 Å³ per atom, which is 20 meV per atom lower, and which the energy above the hull doesn't count."]}, "run_times": {"this_property": ["r²SCAN single point with independent-particle optics (6 atoms, 588 k-points, 147-point k-mesh for the optics, 114 bands, k·p interpolation between the k-points): 46 s on 4 vCPUs (AMD EPYC)."]}}